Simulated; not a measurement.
{"formula": "CoSe2", "space_group": "P-3m1", "property": "orbital make-up of the electronic states", "method": {"name": "r²SCAN+rVV10, with Löwdin's projections of the states", "program": "our DFT code", "known_error": "In our tests on 61 crystals, our DFT code and VASP agreed within 0.05 eV on a centre and 1 point on a share nine times in ten, but another choice of orbitals often changes a share by 10 to 60% of itself, and typically moves a centre by 0.1 eV, or by 0.3 for an early metal's d and 0.7 for a metal's p."}, "notes": ["Our DFT code projects the states on free atoms' orbitals, made orthogonal by Löwdin's method, and our own script averages over energy, so counts and shares are approximate.", "A shell's centre is the mean energy of the middle 80% of its filled states, over all its element's atoms, and its marks are the means around their 10% and 90% points. Its count includes its share of the bonds, so a formally empty shell has one too.", "Energies are from the Fermi level, and states are counted down to −12 eV, or −17 for Se 4p. A shell may have gaps between its marks, so its centre is a mean and needn't be a level. Weight in a distant band can pull a mark far out, and the centre too.", "Densities of states are of both spins, and are converged to about 5%, except beside narrow peaks and in dips. Those at the Fermi level are averaged over about 0.1 eV, so beside a steep edge they take in its tail.", "The rest of the states lies in shells that aren't named, such as most elements' outer s, or in no orbital, as between the atoms. Most metals' empty p shells aren't projected on, so their neighbours' counts and shares take in part of that weight.", "These states are calculated without spin–orbit coupling, which would split Se 4p."], "caution": "The crystal's structure or ground state is in some doubt; see the notes after the results.", "values": {"filled_shells": {"Co 3d": {"electrons_per_atom": 7.7, "centre_eV": -1.71, "lower_mark_eV": -3.8, "upper_mark_eV": -0.5}, "Se 4p": {"electrons_per_atom": 4.3, "centre_eV": -3.46, "lower_mark_eV": -5.8, "upper_mark_eV": -0.8}}, "states_at_the_fermi_level_per_eV_per_atom": 0.55, "mean_states_per_eV_per_atom_in_ranges_from_the_fermi_level": {"−1.5 to 0 eV": 1.32, "−0.3 to 0 eV": 0.65, "0 to 0.3 eV": 0.52, "0 to 1.5 eV": 0.33}, "shares_at_the_fermi_level_percent": {"Se 4p": 56, "Co 3d": 41, "the rest": 3}, "states_at_the_fermi_level_per_eV_per_atom_of_its_element": {"Co 3d": 0.67, "Se 4p": 0.46}}, "structure": {"cell": {"a": 3.449, "c": 5.168}, "sites": [["Co", "1a", 0, 0, 0], ["Se", "2d", "1/3", "2/3", 0.2429]], "relaxed_in": "r²SCAN+rVV10", "starting_structure": "a calculated one from the Alexandria database"}, "ground_state": {"method": "r²SCAN+rVV10", "program": "our DFT code", "energy_above_hull_meV_per_atom": 55, "magnetic_order": "none"}, "notes_on_the_results": {"notes": ["Within 1.5 eV of the Fermi level the density of states, per eV and atom and averaged over about 0.1 eV, is highest (2.62) at −1.10 eV. It stays above half of that from −1.28 to −0.58 eV. Within 1.5 eV of the Fermi level it is lowest (0.10) at +0.95 eV.", "The remaining notes are on the crystal's structure and ground state.", "The crystal lies 55 meV per atom above another structure of this formula, one from the Materials Project in space group Pnnm."]}, "run_times": {"this_property": ["Our DFT code, r²SCAN+rVV10 single point with density of states (3 atoms, 1,008 k-points, 6,292-point k-mesh for the density of states): 23 s on 4 vCPUs (Intel Xeon)."]}}